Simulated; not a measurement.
{"formula": "CsBiF6", "space_group": "R-3", "property": "lattice thermal conductivity", "of": {"temperature_K": 600}, "method": {"name": "the phonons' Boltzmann equation with three-phonon, four-phonon and isotope scattering, and wave-like tunnelling between branches, on forces from r²SCAN", "program": "The DFT code, phono3py 4.13 and FourPhonon 1.3, with our own scripts for the force constants", "known_error": "In our tests near 300 K, some in PBEsol, crystals that were too anharmonic for this method or had imaginary modes came out at 0.3 to 4 times the measured value."}, "notes": ["Wavevectors q are in the reciprocal axes of the conventional cell.", "The vibrations are calculated without spin–orbit coupling, which can shift them with such heavy atoms.", "The remaining notes are on the crystal's structure and ground state.", "The gap of a halide in r²SCAN is typically 25 to 35% too narrow, by our tests."], "caution": "Some of these results are doubtful; see the notes after them.", "values": {"conductivity_W_per_m_K": null}, "structure": {"cell": {"a": 7.975, "c": 8.173}, "sites": [["Cs", "3a", 0, 0, 0], ["Bi", "3b", 0, 0, 0.5], ["F", "18f", 0.0503, 0.2229, 0.6456]], "relaxed_in": "r²SCAN", "starting_structure": "a measured one from the Crystallography Open Database"}, "ground_state": {"method": "r²SCAN", "program": "dft", "energy_above_hull_meV_per_atom": 0, "magnetic_order": "none"}, "notes_on_the_results": {"notes": ["The conductivity isn't settled, since at 600 K the calculated widths of its phonons are on average 40.1% of their frequencies, counting none as over 100%, and we trust this perturbation theory only up to 8%. Without four-phonon scattering, whose calculated rates are unsure once they are so high, the mean width would be 8.5%. The fitted force constants give no imaginary phonon.", "The solution itself came to 0.52 W/(m K), as a mean over directions. That and the figures below may be far off, and count as no values. In our tests, crystals that were too anharmonic mostly came out at 0.4 to 0.9 times their measured conductivities, but CuI at 4 times. The force constants were fitted to the forces in 170 randomly displaced supercells, with Born charges found by perturbation theory with r²SCAN.", "By direction, the solution came to 0.50 W/(m K) in the plane of a and b, and 0.55 along c.", "The heat capacity is 2.12 MJ/(m³ K). In displacements as large as classical thermal motion's, the cubic forces are 30% of the harmonic ones. The strongest bonds set that figure, which says little of a loosely held atom. Over all the modes, most of which carry little heat, the phonons' widths are on average 40.1% of their frequencies, and would be 8.5% without four-phonon scattering. Four-phonon collisions make 49% of the scattering of those that carry the heat.", "Half of the heat is carried by phonons below 25 cm⁻¹, and nine tenths below 60, in a spectrum that reaches 577 and whose widest gap runs from 244 to 506. Half is carried by free paths of over 1.2 nm, in modes that hold 1.9% of the heat capacity. Half is carried by phonons that are faster than 1.5 km/s, and half by those that live longer than 0.84 ps. These medians follow whichever modes still carry the heat, so more scattering can raise them.", "By frequency, in steps of 25 cm⁻¹ from zero, the shares of the heat are 50, 38, 4, 0, 0, 0, 0, 1 and 3%, with 4% above 225. By branch, counted from the lowest at each wavevector, the first 6 carry 40, 25, 22, 2, 1 and 1%, and the other 18 together 9%.", "These are the 8 modes with the largest shares of the heat on this mesh of 1,701 wavevectors, each with its number of equivalent wavevectors, its frequency, speed and lifetime, and their joint share: branch 3 at q = (1/9, 0, 0), ×6, 13 cm⁻¹, 2.4 km/s, 3.5 ps, 2.8%; branch 2 at q = (1/9, 0, 0), ×6, 8 cm⁻¹, 1.5 km/s, 7.9 ps, 2.4%; branch 1 at q = (0, 1/9, 1/7), ×6, 8 cm⁻¹, 1.4 km/s, 6.0 ps, 1.4%; branch 1 at q = (1/9, 0, 0), ×6, 4 cm⁻¹, 0.68 km/s, 22 ps, 1.4%; branch 3 at q = (1/9, 0, 1/7), ×6, 15 cm⁻¹, 2.0 km/s, 2.5 ps, 1.3%; branch 2 at q = (1/9, 0, 1/7), ×6, 13 cm⁻¹, 1.8 km/s, 2.9 ps, 1.3%; branch 1 at q = (1/9, 0, 1/7), ×6, 9 cm⁻¹, 1.5 km/s, 4.3 ps, 1.2%; branch 3 at q = (0, 1/9, 1/7), ×6, 16 cm⁻¹, 2.0 km/s, 2.1 ps, 1.0%. The modes nearest Γ also stand for the longer waves that the mesh misses, so their shares, and those of the lowest frequencies, depend on the mesh. The four-phonon rates are sampled at random, so the lifetime and share of a mode that is scattered mostly that way can be far off.", "It would be 42% higher without four-phonon scattering, the same with one isotope of each element, and the same by relaxation times. Tunnelling between modes gives 77% of it, or 0.40 W/(m K), which is left out of the shares of the heat above. In grains of 100 nm, whose walls scatter every phonon, it is 0.51 W/(m K), or 98% as much. Of the heat in those grains, tunnelling aside, half is carried below 25 cm⁻¹ and nine tenths below 61, and the lowest three branches carry 87%. With the bulk crystal's tunnelling, the conductivity within such a grain is 0.50 W/(m K) along a, 0.50 along b and 0.55 along c. Tunnelling isn't calculated again for the mean values without four-phonon scattering, with one isotope of each element and in grains, but is held at 0.40 W/(m K).", "By the fitted force constants, the lowest optical mode at Γ is 65 cm⁻¹, moving the atoms mostly perpendicular to c, with 70% of its kinetic energy on Cs, 18% on Bi and 12% on F; and the lowest mode of the waves that double the cell, at q = (0, 1/2, 1), is 18 cm⁻¹, moving the atoms mostly along c, with 46% of its kinetic energy on Bi, 31% on Cs and 23% on F. Under 40 cm⁻¹ the fit can be off by tens of cm⁻¹, and can hide a weak instability.", "At 600 K its phonons are strongly damped. Heat then also shifts their frequencies, which is left out, and can change the value by a third or more.", "A separate calculation of its harmonic spectrum, by frozen waves, found no imaginary mode at its own wavevectors."]}, "run_times": {"this_property": ["Drawing of randomly displaced supercells: 2 s on 4 vCPUs (AMD EPYC).", "r²SCAN single point, 172 runs: from 6 s (24 atoms, 6 k-points) to 32 s (40 atoms, 9 k-points) on 4 vCPUs (AMD EPYC), summing to 52 min.", "r²SCAN single point, 2 runs (40 atoms, 12 k-points): 12 to 17 s each on 16 vCPUs (AMD EPYC).", "r²SCAN DFPT permittivity and Born charges with their ground state (8 atoms, 81 k-points, further k-points of its own for the field's response): 9 s on 16 vCPUs (AMD EPYC).", "phono3py and FourPhonon, phonon Boltzmann transport with three-phonon scattering and randomly sampled four-phonon processes, after a fit of force constants to given forces (8 atoms, 1,701 three-phonon q-points): 5.8 min on 16 vCPUs (AMD EPYC).", "Together these used 5.2 vCPU-hours."]}}